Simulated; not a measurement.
{"formula": "CaNi2Si2", "space_group": "I4/mmm", "property": "electric field gradients and quadrupole couplings", "method": {"name": "r²SCAN", "program": "our DFT code", "known_error": "In our tests on 74 crystals, 83 quadrupole couplings of various elements lay typically 10% from the measured ones, and within 25% four times in five, though small ones can be far off."}, "notes": ["The gradients are for atoms at rest. Vzz is the tensor's principal value of largest size. A coupling is the size of eQVzz/h, for the isotope's tabulated quadrupole moment Q (Stone, IAEA, INDC(NDS)-0833, 2021).", "The gradient at Ni is less sure than the known error says. In our repeats of gradients over 0.3 × 10²¹ V/m² that passed our other checks, our DFT code's and VASP's sizes differed by over a quarter at 17 of 48 sites of Ni and 12 of 44 of Ir, against 4% of all others."], "caution": "Some of these results are doubtful; see the notes after them.", "values": {"sites": {"Ca": {"Vzz_1e21_V_per_m2": -0.67, "asymmetry": 0.0, "Vzz_axis": "along c", "isotope": "43Ca", "quadrupole_coupling_size_MHz": 0.663, "highest_NQR_line_MHz": 0.142}, "Ni": {"Vzz_1e21_V_per_m2": -0.48, "asymmetry": 0.0, "isotope": "61Ni", "quadrupole_coupling_size_MHz": 1.89, "highest_NQR_line_MHz": 0.944}, "Si": {"Vzz_1e21_V_per_m2": 2.31, "asymmetry": 0.0}}}, "structure": {"cell": {"a": 3.961, "c": 9.65}, "sites": [["Ca", "2a", 0, 0, 0], ["Ni", "4d", 0, 0.5, 0.25], ["Si", "4e", 0, 0, 0.369]], "relaxed_in": "r²SCAN", "starting_structure": "a calculated one from the Materials Project"}, "ground_state": {"method": "r²SCAN", "program": "our DFT code", "energy_above_hull_meV_per_atom": 0, "magnetic_order": "none"}, "notes_on_the_results": {"notes": ["At Ni and Si, a coarser mesh of k-points may change the gradient by up to a quarter, or by 0.04 × 10²¹ V/m² where it is small."]}, "run_times": {"this_property": ["Our DFT code, r²SCAN single point with electric field gradients, 2 runs (5 atoms): 12 s (3,087 k-points) and 18 s (5,400 k-points) on 4 vCPUs (AMD EPYC)."]}}